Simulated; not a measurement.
{"formula": "Li3LaAs2", "space_group": "P-3m1", "property": "electric field gradients and quadrupole couplings", "method": {"name": "r²SCAN", "program": "dft", "known_error": "In our tests on 74 crystals, 83 quadrupole couplings of various elements lay typically 10% from the measured ones, and within 25% four times in five, though small ones can be far off."}, "notes": ["The gradients are for atoms at rest. Vzz is the tensor's principal value of largest size. A coupling is the size of eQVzz/h, for the isotope's tabulated quadrupole moment Q (Stone, IAEA, INDC(NDS)-0833, 2021). A site's number counts its element's sites in the structure's order."], "values": {"sites": {"Li1": {"Vzz_1e21_V_per_m2": -0.019, "asymmetry": 0.0, "isotope": "7Li", "quadrupole_coupling_size_MHz": 0.018, "highest_NQR_line_MHz": 0.009}, "Li2": {"Vzz_1e21_V_per_m2": 0.02, "asymmetry": 0.0, "isotope": "7Li", "quadrupole_coupling_size_MHz": 0.02, "highest_NQR_line_MHz": 0.01}, "La": {"Vzz_1e21_V_per_m2": -1.61, "asymmetry": 0.0, "isotope": "139La", "quadrupole_coupling_size_MHz": 8.02, "highest_NQR_line_MHz": 1.72}, "As": {"Vzz_1e21_V_per_m2": 0.98, "asymmetry": 0.0, "Vzz_axis": "along c (towards a neighbouring Li)", "isotope": "75As", "quadrupole_coupling_size_MHz": 7.37, "highest_NQR_line_MHz": 3.69}}}, "structure": {"cell": {"a": 4.348, "c": 7.061}, "sites": [["Li", "1a", 0, 0, 0], ["Li", "2d", "1/3", "2/3", 0.1385], ["La", "1b", 0, 0, 0.5], ["As", "2d", "1/3", "2/3", 0.7608]], "relaxed_in": "r²SCAN", "starting_structure": "a calculated one from the Materials Project"}, "ground_state": {"method": "r²SCAN", "program": "dft", "energy_above_hull_meV_per_atom": 0, "magnetic_order": "none"}, "notes_on_the_results": {"notes": ["By Löwdin's projections, As's p orbital along the axis of Vzz holds 1.48 electrons, and the two across it 1.49 each on average. These counts move charge from anions to cations, so they compare only between sites with like neighbours, and to about 0.03 electron. In our tests an imbalance of under 0.2 electron followed the gradient poorly.", "The remaining notes are on the crystal's structure and ground state.", "At its size, the gap in r²SCAN is typically 20 to 40% too narrow, by our tests, and can be under half the real one."]}, "run_times": {"this_property": ["r²SCAN single point with electric field gradients (6 atoms, 450 k-points): 7 s on 4 vCPUs (AMD EPYC).", "r²SCAN single point (6 atoms, 450 k-points): 7 s on 4 vCPUs (AMD EPYC).", "Together these used 56 vCPU-seconds."]}}